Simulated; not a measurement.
{"formula": "Bi2Te3", "space_group": "R-3m", "property": "the electronic permittivity and Born charges in a chosen functional, on the same structure", "method": {"name": "the electrons' response, starting from the crystal as relaxed in r²SCAN+rVV10", "program": "our DFT code", "settings": {"functional": "pbesol"}, "run_in": "PBEsol", "as_run": ["Our DFT code calculated the response to a field by perturbation theory in PBEsol, on the structure from r²SCAN+rVV10."], "by_quantity": ["birefringence: PBEsol, on the structure from r²SCAN+rVV10, of the electrons alone, at long wavelengths; in size", "electronic permittivity: PBEsol, on the structure from r²SCAN+rVV10", "refractive index: PBEsol, on the structure from r²SCAN+rVV10, of the electrons alone, at long wavelengths"], "in_general": "Perturbation theory in the chosen functional, with no U, gives the electrons' response to a uniform field, with local fields and exchange and correlation. The structure and magnetic order stay the ground state's, so a difference between functionals is the electrons' alone. Against about 20 crystals' measurements, the mean permittivity in PBEsol was typically 10% high, in r²SCAN 4% high and in HSE06 2% off, more at narrow gaps. Our DFT code, or in a repeat VASP, gives the permittivity and the Born charges, and our own scripts impose the crystal's symmetry and the charges' sum rule, and take square roots for the indices."}, "notes": ["Our DFT code calculated the response to a field by perturbation theory in PBEsol, on the structure from r²SCAN+rVV10."], "values": {"electronic_permittivity_in_PBEsol": 29.43, "refractive_index_in_PBEsol": 5.425, "birefringence_in_PBEsol": 1.04}, "structure": {"cell": {"a": 4.393, "c": 31.47}, "sites": [["Bi", "6c", 0, 0, 0.3982], ["Te", "3a", 0, 0, 0], ["Te", "6c", 0, 0, 0.2141]], "relaxed_in": "r²SCAN+rVV10", "starting_structure": "a measured one from the Crystallography Open Database"}, "notes_on_the_results": {"notes": ["Electronic permittivity ε∞, with the ions held: 33.06 in the plane of a and b and 22.18 along c, with a mean of 29.43. Well below the gap and above the vibrations, the mean gives a refractive index of 5.425, and the birefringence is 1.040, with the lower index for a field along c.", "Born charges in e, as means over directions: Bi +5.84 (principal values +2.97, +7.28 and +7.28), Te1 −5.26 (principal values −5.75, −5.75 and −4.27), Te2 −3.21 (principal values −4.40, −4.40 and −0.84)."]}, "run_times": {"this_calculation": ["Our DFT code, PBEsol single point (5 atoms, 338 k-points): 5 s on 4 vCPUs (Intel Xeon).", "Our DFT code, PBEsol DFPT permittivity and Born charges with their ground state (5 atoms, 338 k-points, 4,624-point k-mesh for the field's response in a reduced basis): 7.9 min on 32 vCPUs (AMD EPYC).", "Together these used 4.2 vCPU-hours."]}}